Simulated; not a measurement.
{"formula": "RbNi(CN)2Cl", "space_group": "I4/mmm", "property": "dielectric response", "method": {"name": "r²SCAN finite displacements for the vibrations and the Born charges, by forces and Berry phases, and HSE06 perturbation theory for the electronic permittivity, at 0 K, in its magnetic order and averaged over that order's domains", "program": "dft", "known_error": "In our tests of this method on magnetic insulators in which HSE06 gave a value, most of them with a U, the electronic permittivity was typically 5% from the measured one (12 crystals, whose mean errors reached 10%), and the static one typically 7% (15, many measured at room temperature, whose mean errors reached 21%)."}, "notes": ["Perturbation theory here doesn't take r²SCAN with spin, so the electronic permittivity is HSE06's, on the same structure.", "The indices and the reflectance, at normal incidence, hold well below the gap and above the vibrations, and the polarisability is by Clausius and Mossotti's relation. A single permittivity is a mean over directions, and the single index and the reflectance follow from the mean electronic permittivity. The principal indices are listed lowest first, and the birefringence is their spread.", "Tensors have x along a and y in the plane of a and b, and a Born tensor is that of the atom at its site's listed position, with a row for each direction of the field. An element's sites are numbered in the structure's order.", "The listed frequencies are harmonic, at Γ and transverse, with each degenerate set given once, and a negative one is imaginary. Stability away from Γ wasn't calculated.", "The remaining notes are on the crystal's structure and ground state.", "r²SCAN can choose the wrong magnetic order, or give one to a crystal that really has none."], "caution": "Some of these results are doubtful; see the notes after them.", "structure": {"cell": {"a": 7.054, "c": 10.958}, "sites": [["Rb", "4d", 0, 0.5, 0.25], ["Ni", "2a", 0, 0, 0], ["Ni", "2b", 0, 0, 0.5], ["C", "8h", 0.1827, 0.1827, 0], ["N", "8h", 0.2991, 0.2991, 0], ["Cl", "4e", 0, 0, 0.2745]], "relaxed_in": "r²SCAN", "starting_structure": "a calculated one from the Materials Project"}, "values": {"static_permittivity": null, "electronic_permittivity": 2.87, "ionic_permittivity": null, "refractive_index": 1.69, "principal_refractive_indices": [1.671, 1.706, 1.706], "birefringence": 0.036, "reflectance_below_the_gap": 0.066, "electronic_polarisability_Å3_per_formula_unit": 12.5, "static_permittivity_tensor": null, "electronic_permittivity_tensor": [[2.91, 0, 0], [0, 2.91, 0], [0, 0, 2.79]], "born_charges_e": [{"site": "Rb", "mean": 1.24, "tensor": [[1.28, 0, 0], [0, 1.28, 0], [0, 0, 1.17]]}, {"site": "Ni1", "mean": -0.23, "tensor": [[-1.12, 0, 0], [0, -1.12, 0], [0, 0, 1.56]]}, {"site": "Ni2", "mean": 1.84, "tensor": [[1.55, 0, 0], [0, 1.55, 0], [0, 0, 2.42]]}, {"site": "C", "mean": 0.37, "tensor": [[0.67, 0.34, 0], [0.34, 0.67, 0], [0, 0, -0.25]]}, {"site": "N", "mean": -0.76, "tensor": [[-0.94, -0.41, 0], [-0.41, -0.94, 0], [0, 0, -0.41]]}, {"site": "Cl", "mean": -1.26, "tensor": [[-0.97, 0, 0], [0, -0.97, 0], [0, 0, -1.85]]}], "infrared_active_frequencies_cm-1": [30, 40, 71, 110, 194, 253, 259, 269, 468, 477, 588, 2202], "permittivity_that_each_adds": null, "other_optical_frequencies_cm-1": [-27, 30, 33, 51, 180, 188, 191, 279, 348, 358, 426, 495, 523, 532, 2212, 2239], "highest_polar_longitudinal_frequency_cm-1": 2208}, "ground_state": {"method": "r²SCAN", "program": "dft", "energy_above_hull_meV_per_atom": 178, "magnetic_order": "antiferromagnetic"}, "notes_on_the_results": {"notes": ["The static permittivity is too unsure to count as a result. It rests on a polar vibration so soft, at 30 cm⁻¹, that a small error in the forces would change it by more than a fifth. As calculated, the static permittivity would be 9.30 in the plane of a and b and 20.4 along c, with a mean of 13.0.", "The lowest optical vibration's kinetic energy is 73% N and 27% C, and the highest one's 56% C and 44% N.", "The lowest vibration at Γ, at 27i cm⁻¹, is too near zero to tell whether the crystal would distort.", "The structure's symmetry forbids piezoelectricity.", "For comparison, the crystal was relaxed again and calculated wholly in PBEsol, with a U of 6.2 eV on Ni. Its volume there is 1.0% larger. Its gap on the k-mesh is then 2.93 eV. That gives a mean electronic permittivity of 3.06 and no firm static one, with the lowest vibration at 31i cm⁻¹. That relaxation, and any run in PBEsol with phonons or Berry phases, count in this record's times, but not in its values.", "The remaining notes are on the crystal's structure and ground state.", "Without a U, the gap in r²SCAN of a compound with moments on an open d shell can be several times too narrow."]}, "run_times": {"this_property": ["r²SCAN finite-difference Γ-point phonons with their ground state (28 atoms, 30 k-points, spin-polarised): 14 min on 16 vCPUs (Intel Xeon).", "r²SCAN single point with Berry-phase polarisation, 25 runs (28 atoms, 4×4×4 k-mesh, spin-polarised): 29 s to 2.0 min each on 16 vCPUs (Intel Xeon), summing to 28 min.", "HSE06 single point (28 atoms, 15 k-points, spin-polarised): 1.8 min on 16 vCPUs (Intel Xeon).", "HSE06 DFPT permittivity and Born charges with their ground state (28 atoms, 15 k-points, further k-points of its own for the field's response, spin-polarised): 20 min on 32 vCPUs (Intel Xeon).", "PBEsol+U single point, 2 runs (28 atoms, 24 k-points, spin-polarised): 36 to 46 s each on 4 vCPUs (Intel Xeon).", "PBEsol+U single point (28 atoms, 81 k-points, spin-polarised): 38 s on 16 vCPUs (Intel Xeon).", "PBEsol+U search for the lowest filling of the orbitals (28 atoms, 4 k-points, spin-polarised, light settings): 34 s on 4 vCPUs (Intel Xeon).", "PBEsol+U relaxation (28 atoms, 24 k-points, spin-polarised, 5 steps): 43 s on 16 vCPUs (Intel Xeon).", "PBEsol+U single point with band energies, 3 runs (28 atoms, 81 k-points, spin-polarised): from 24 s (bands at 45 k-points) to 65 s (bands at 56 k-points) on 16 vCPUs, summing to 2.3 min.", "PBEsol+U DFPT Γ-point phonons, permittivity and Born charges with their ground state (28 atoms, 24 k-points, further k-points of its own for the field's response, spin-polarised): 5.8 min on 16 vCPUs (Intel Xeon).", "Together these used 25 vCPU-hours."]}}